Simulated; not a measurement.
{"formula": "Co5RhPt6", "space_group": "Immm", "property": "magnetocrystalline anisotropy and orbital moments", "method": {"name": "r²SCAN with spin–orbit coupling, in the projected form, by second variation, summed by tetrahedra", "program": "dft", "known_error": "On 20 ferromagnetic metals in our tests, given their measured structures and orders, it had the measured easy direction for 16 and the anisotropy constant within a factor of two for 10, but another order can reverse its sign. r²SCAN has no unique form for spins that can tilt. On 60 random magnets with small cells, in the DFT code but with smearing, older PAW data and coarser k-meshes, the spin–orbit part in its multicollinear form, which we trust less, differed from the projected form's by a median of 21%, and had the other sign for 6. In the projected form, second variation came within 10% of self-consistent runs for 56 of the 58 of those that had both."}, "notes": ["The anisotropy field is 2K/M, the magnetic hardness is √(K/μ₀M²), and the bound on the energy product is for a coercivity as large as that field.", "With so heavy an element, second variation can be a third off a self-consistent result.", "The anisotropy is for 0 K, and includes the dipolar energy. We haven't tested the orbital moments against measurements.", "An element's sites are numbered as they come in the structure.", "The remaining notes are on the crystal's structure and ground state.", "The magnetic orders were compared without spin–orbit coupling, which is strong on Rh, and can change which is lowest.", "r²SCAN can give a metal moments that are too large, or that the real one lacks, and can choose the wrong order."], "structure": {"cell": {"a": 3.843, "b": 7.536, "c": 11.343}, "sites": [["Co", "2a", 0, 0, 0], ["Co", "4i", 0, 0, 0.3368], ["Co", "4j", 0.5, 0, 0.1719], ["Rh", "2d", 0.5, 0, 0.5], ["Pt", "4h", 0, 0.2608, 0.5], ["Pt", "8l", 0, 0.2428, 0.1679]], "relaxed_in": "r²SCAN", "starting_structure": "a calculated one from the Alexandria database"}, "values": {"anisotropy_constant_MJ_per_m3": 7.19, "anisotropy_energy_meV_per_magnetic_atom": 1.5, "easy_axis": "b", "hard_axis": "c", "direction_is_clear_of_the_k_point_error": true, "anisotropy_field_T": 19, "magnetic_hardness_parameter": 3.11, "bound_on_the_energy_product_kJ_per_m3": 186, "spin_magnetisation_T": 0.97, "orbital_moments_μB": {"spins along b": {"Co1": 0.077, "Co2": 0.1, "Co3": 0.084, "Rh": 0.071, "Pt1": 0.078, "Pt2": 0.077}, "spins along a": {"Co1": 0.067, "Co2": 0.077, "Co3": 0.065, "Rh": 0.046, "Pt1": 0.094, "Pt2": 0.083}}}, "ground_state": {"method": "r²SCAN", "program": "dft", "energy_above_hull_meV_per_atom": 0, "magnetic_order": "ferromagnetic"}, "notes_on_the_results": {"notes": ["Spin–orbit coupling is added to the collinear state by second variation. In r²SCAN the spin moments within atomic spheres are Co1 2.25, Co2 2.25, Co3 2.20, Rh 0.89, Pt1 0.40, Pt2 0.37 μB. The magnetic atoms are taken to be those of Co1, Co2 and Co3.", "The easiest direction is b. Spins along a cost 1.47 meV per magnetic atom more, and along c, the hardest, 1.53. The barrier between the first two is K = 7.19 MJ/m³, to within about 0.24 from the k-points and how they are summed.", "In meV per magnetic atom, the energy along a less that along b is made of +1.51 from spin–orbit coupling in second variation with smearing, −0.02 from removing the smearing and −0.02 from the dipolar fields between the atoms (without a sample's shape). Half the change in each element's spin–orbit energy is Co −0.04, Rh −0.13, Pt +1.54. That splits what two elements cause together equally between them, and would add up to the first part if second order were exact.", "Orbital moments are means over a site's atoms, projected on orthogonalised (Löwdin) atomic orbitals, in second variation, and positive where parallel to the atom's spin.", "The dipolar part is summed over the spin density of the run without spin–orbit coupling. It leaves out each atom's field on itself, taking an atom to be all the points that lie nearest to it.", "In its projected form, r²SCAN sees the spin density only along the direction that is being tested, so a tilt of the spins away from that direction has no exchange field.", "The finest k-mesh has 3,000 points. The directions' energies are summed on it by tetrahedra, which have no smearing but converge more slowly with the k-mesh. The density, the spin and orbital moments and the elements' shares have a Gaussian smearing of 0.1 eV. The PAW data and the cutoff, of 627 eV, are the defaults of the DFT code."]}, "run_times": {"this_property": ["r²SCAN single point (12 atoms, 375 k-points, spin-polarised): 75 s on 8 vCPUs (Intel Xeon).", "NumPy and SciPy, dipolar sum over the spin density: 7 s on 8 vCPUs (Intel Xeon).", "r²SCAN single point with force-theorem magnetic anisotropy, continued from the converged state (12 atoms, 375 k-points, 3,000-point k-mesh for the non-self-consistent bands, spin-polarised): 6.3 min on 8 vCPUs (Intel Xeon).", "Together these used 61 vCPU-minutes."]}}